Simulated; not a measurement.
{"formula": "Ti3ZnC", "space_group": "Cmcm", "property": "optical response and colour of a metal", "method": {"name": "r²SCAN", "program": "dft", "known_error": "In our tests on 21 metals, its reflectance near 633 nm missed the measured one by 4 percentage points in the median, but by 19 to 28 in copper, TiN and AuAl₂, and in an earlier test by 38 in VN."}, "notes": ["The spectrum is that of independent particles, without local fields or spin–orbit coupling. The free electrons' damping isn't calculated, but taken as 0.1 eV. The transitions between bands are smeared by 0.1 eV, and their lifetimes, which would smooth peaks and dips, are left out.", "A reflectance is a flat surface's at normal incidence, and the colour is that of its mirror reflection in daylight. They and ε are means over polarisations. The film is free-standing and has that mean ε, and the sunlight is AM1.5G. The sphere is far smaller than the wavelength, and a value for a range is a mean over photon energy.", "The lowest plasmon is taken as the first energy at which ε₁ rises through zero with an ε₂ under 2, or under 5 if that zero is sharp. The strongest peak of energy loss can lie far higher. Over 8 eV ε₁ often grazes zero, so the plasmon can be many eV wide, and another zero could have counted. Its energy hasn't been tested against measurement."], "caution": "The crystal's structure or ground state is in some doubt; see the notes after the results.", "values": {"unscreened_plasma_energy_of_free_electrons_eV": 3.06, "least_unscreened_plasma_energy_over_polarisations_eV": 1.87, "polarisation_of_plasmon_and_onset": "along a", "lowest_plasmon_eV": 17.2, "interband_onset_eV": null, "reflectance_percent": {"450 nm": 43, "550 nm": 44, "633 nm": 49, "650 nm": 50}, "permittivity_at_633_nm": {"ε1": 0.01, "ε2": 15}, "interband_ε2": {"0.5 eV": 37, "0.75 eV": 35, "1 eV": 26, "1.25 eV": 25, "1.5 eV": 24, "2 eV": 14, "3 eV": 13, "5 eV": 9.3}, "colour_CIELAB": {"L*": 73, "a*": 1, "b*": 2, "C*": 2}, "sunlight_absorbed_by_an_opaque_piece_percent": 48, "daylight_through_a_10_nm_film_percent": 31, "width_of_hyperbolic_range_eV": 0.0, "absorption_of_a_small_sphere_in_water_um2_per_um3": {"400 to 700 nm": 16, "700 to 1350 nm": 5.7}, "mean_interband_ε2_from_800_to_2500_nm": 29}, "structure": {"cell": {"a": 3.106, "b": 10.739, "c": 8.409}, "sites": [["Ti", "4c", 0, 0.0395, 0.25], ["Ti", "8f", 0, 0.3727, 0.042], ["Zn", "4c", 0, 0.7474, 0.25], ["C", "4a", 0, 0, 0]], "relaxed_in": "r²SCAN", "starting_structure": "a guess, made by putting other elements into another crystal's structure, and relaxing or resizing it with learned potentials"}, "ground_state": {"method": "r²SCAN", "program": "dft", "energy_above_hull_meV_per_atom": 0, "magnetic_order": "none"}, "notes_on_the_results": {"notes": ["The free electrons' plasma energy is 3.06 eV (4.5 along a, 1.9 along b and 2.2 along c). The plasmon is given for light polarised along a, where the crystal conducts best. That polarisation's ε₁ first rises through zero at 1.77 eV, but with an ε₂ of 13 that is too damped to count as a plasmon. The lowest zero that is sharp, or has little loss, is the plasmon at 17.20 eV.", "For light polarised along a, the ε₂ of the transitions between bands is already over 1 at 0.3 eV, the lowest energy that is looked at, so no onset is given. A clear window, in which it stays under 1 just above the plasmon, is looked for only where the plasmon lies under 5 eV.", "At 633 nm, by axis, ε is 2.5 + 12i along a, 0.37 + 17i along b and −2.8 + 16i along c. Depending on the polarisation, it reflects 42% along a, 51% along b and 54% along c, a contrast of 12 points.", "The absorption of a small sphere of it in water has no strong, clear peak between 0.5 and 5 eV, but rises to 51 μm² per μm³ by 5 eV. The sphere's plasmon needs ε₁ near −3.5 and a small ε₂.", "From 0.3 eV, the lowest energy that is looked at, to 1.73 eV, ε₁ is negative for one polarisation and positive for another, and that is the widest of several such stretches. But to count as hyperbolic it has to be larger in size than ε₂ in both, and no such range is 0.05 eV wide. Within that stretch it comes nearest at 0.87 eV, where ε is −9.7 + 24i along a, 14 + 33i along b and −1.5 + 29i along c.", "The remaining notes are on the crystal's structure and ground state.", "Learned potentials relaxed some other structures of this formula and put them higher, and DFT didn't calculate them, so one may still be lower."]}, "run_times": {"this_property": ["r²SCAN single point with independent-particle optics (10 atoms, 432 k-points, 216-point k-mesh for the optics, 129 bands, k·p interpolation between the k-points): 1.8 min on 4 vCPUs (Intel Xeon)."]}}